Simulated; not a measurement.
{"formula": "SrAl", "space_group": "R-3m", "property": "relaxed structure and formation energy", "method": {"name": "r²SCAN+rVV10", "program": "dft", "known_error": "On layered crystals in our tests, it missed measured formation enthalpies by 0.08 eV per atom and volumes by 1.9% on average. Its competing phases and elements may have used any of our builds. Put on one zero, their energies agreed within 0.13 meV per atom in nine of ten, but about one magnetic run in fifty ended in another state."}, "notes": ["A learned potential took the relaxation's first steps, and DFT finished it. No distortion of lower symmetry was looked for, except any that an order of spins or orbitals brings, so the crystal may be unstable against one.", "The hull is built from a list of measured and predicted phases of these elements, in the same method. Most of those were relaxed by a learned potential and then loosely by DFT, which in a few left the potential's cell as it was.", "The states at the Fermi level are averaged over about 0.1 eV."], "values": {"formation_energy_eV_per_atom": -0.229, "energy_above_hull_meV_per_atom": 32, "cohesive_energy_eV_per_atom": 3.07, "band_gap_eV": 0.0, "states_at_fermi_level_per_eV_per_atom": 0.4, "unenhanced_sommerfeld_coefficient_mJ_per_K2_per_mol_of_atoms": 0.95, "density_g_per_cm3": 2.59, "volume_Å3_per_atom": 36.77, "magnetic_order": "none", "dimensions_of_bonding": 2, "is_polar": false, "nearest_neighbours_Å": {"Al–Al": 2.6, "Sr–Al": 3.44}, "neighbours": {"Sr": "6 Al (3 at 3.44 and 3 at 3.46 Å)", "Al": "3 Al at 2.60 Å and 6 Sr (3 at 3.44 and 3 at 3.46 Å)"}, "lowest_mixture_of_other_formulas": [{"formula": "Sr8Al7", "space_group": "P2_13", "share_of_atoms": 0.625, "formation_energy_eV_per_atom": -0.245, "structure_is_from": "the Materials Project"}, {"formula": "Sr4Al5", "space_group": "P6_3/mmc", "share_of_atoms": 0.375, "formation_energy_eV_per_atom": -0.288, "structure_is_by_analogy": true}], "energy_above_that_mixture_meV_per_atom": 32}, "measured": ["Measured on SrAl (phase not stated): density 2.782 g/cm³ (X-ray density)."], "structure": {"cell": {"a": 4.495, "c": 25.21}, "sites": [["Sr", "6c", 0, 0, 0.0903], ["Al", "6c", 0, 0, 0.3328]], "relaxed_in": "r²SCAN+rVV10", "before_relaxation": {"source": "a calculated one from the Alexandria database", "space_group": "R-3m", "cell": {"a": 4.495, "c": 25.164}, "sites": [["Sr", "6c", 0, 0, 0.0911], ["Al", "6c", 0, 0, 0.3327]]}}, "notes_on_the_results": {"notes": ["The strongest bonds, judged by their lengths, form layers, and the shortest contact between those is Sr–Sr at 4.64 Å.", "The formation energy is relative to fcc Sr (ferromagnetic in r²SCAN+rVV10, unlike the real metal; the moments lower that metal by about 8 meV per Sr atom) and fcc Al.", "Another structure of this formula, one built by analogy with a form of EuAl, in space group Pmmn, lies 21 meV per atom below the crystal. That structure has a formation energy of −0.250 eV per atom and 29.9 Å³ per atom, and is listed with 20 atoms in its primitive cell. On its own mesh of k-points, that structure's gap is zero in r²SCAN+rVV10.", "No lower state came from starting with parallel or opposed spins."]}, "run_times": {"relaxation_and_ground_state": ["The learned potential PET-MAD, first guess at the structure, which DFT may not use (4 atoms): 13 s on 4 vCPUs (AMD EPYC).", "r²SCAN+rVV10 single point, 7 runs: from 5 s (4 atoms, 256 k-points, light settings) to 38 s (4 atoms, 256 k-points, spin-polarised, light settings) on 4 vCPUs (AMD EPYC), summing to 1.8 min.", "r²SCAN+rVV10 single point, 2 runs (8 atoms, 128 k-points, spin-polarised, light settings): 7 to 11 s each on 16 vCPUs (AMD EPYC).", "r²SCAN+rVV10 relaxation, 2 runs (4 atoms): 9 s (196 k-points, 6 steps) and 12 s (338 k-points, 5 steps) on 4 vCPUs (AMD EPYC).", "r²SCAN+rVV10 relaxation (4 atoms, 1,728 k-points, 4 steps): 10 s on 16 vCPUs (AMD EPYC).", "r²SCAN+rVV10 single point with band energies (4 atoms, 392 k-points, bands at 180 k-points): 9 s on 4 vCPUs (AMD EPYC).", "Together these used 17 vCPU-minutes."]}}